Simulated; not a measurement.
{"formula": "Ba3MnSb2O9", "space_group": "P-3m1", "property": "relaxed structure and formation energy", "method": {"name": "r²SCAN+U (U = 1.7 eV on Mn)", "program": "dft", "known_error": "On oxides and halides with a U in our tests, it missed measured formation enthalpies by 0.03 eV per atom and volumes by 1% on average. Its competing phases and elements may have used any of our builds. Put on one zero, their energies agreed within 0.13 meV per atom in nine of ten, but about one magnetic run in fifty ended in another state."}, "notes": ["A learned potential took the relaxation's first steps, and DFT finished it. No distortion of lower symmetry was looked for, except any that an order of spins or orbitals brings, so the crystal may be unstable against one.", "The values with spin–orbit coupling rest on a further run, with no atom moved and the spins started along c. All the others leave it out.", "The hull is built from a list of measured and predicted phases of these elements, in the same method. Most of those were relaxed by a learned potential and then loosely by DFT, which in a few left the potential's cell as it was.", "The energies of the metals with a U, and of O₂, F₂ and Cl₂, each have a shift that is fitted to measured formation enthalpies.", "A label such as Ba1 counts that element's sites, in the structure's order.", "The formation energy is relative to bcc Ba, Mn's fitted energy, rhombohedral Sb and O₂'s fitted energy.", "A non-collinear magnetic order, of which none was calculated, may be lower.", "Its gap is called direct or indirect in the zone of the magnetic cell, which is twice as large as the crystal's primitive cell and folds its bands.", "In our tests on oxides of divalent Mn or Ni, the gap in r²SCAN with a U was mostly too narrow, by up to 1.8 eV.", "r²SCAN+U can choose the wrong magnetic order, or give one to a crystal that really has none."], "caution": "Some of these results are doubtful; see the notes after them.", "structure": {"cell": {"a": 5.817, "c": 7.161}, "sites": [["Ba", "1a", 0, 0, 0], ["Ba", "2d", "1/3", "2/3", 0.3432], ["Mn", "1b", 0, 0, 0.5], ["Sb", "2d", "1/3", "2/3", 0.8299], ["O", "3e", 0.5, 0, 0], ["O", "6i", 0.172, 0.828, 0.6796]], "relaxed_in": "r²SCAN+U (U = 1.7 eV on Mn)", "before_relaxation": {"source": "a calculated one from the Alexandria database", "space_group": "P-3m1", "cell": {"a": 5.894, "c": 7.248}, "sites": [["Ba", "1a", 0, 0, 0], ["Ba", "2d", "1/3", "2/3", 0.3418], ["Mn", "1b", 0, 0, 0.5], ["Sb", "2d", "1/3", "2/3", 0.8288], ["O", "3e", 0.5, 0, 0], ["O", "6i", 0.1718, 0.8282, 0.6787]]}}, "values": {"formation_energy_eV_per_atom": -2.48, "energy_above_hull_meV_per_atom": 0, "band_gap_eV": 0.05, "gap_is_direct": false, "least_direct_gap_eV": 0.26, "density_g_per_cm3": 6.76, "volume_Å3_per_atom": 13.99, "magnetic_order": "antiferromagnetic", "kind_of_order_is_decided_in_this_method": true, "net_moment_μB_per_formula_unit": 0.0, "formation_energy_with_spin_orbit_eV_per_atom": -2.475, "band_gap_with_spin_orbit_eV": 0.06, "dimensions_of_bonding": 3, "is_polar": false, "nearest_neighbours_Å": {"Sb–O": 1.95, "Mn–O": 2.16, "Ba–O": 2.88}, "neighbours": {"Ba1": "12 O (6 at 2.88 and 6 at 2.91 Å) [BaO₁₂ cuboctahedron]", "Ba2": "12 O (9 at 2.91 and 3 at 2.98 Å) [BaO₁₂ cuboctahedron]", "Mn": "6 O at 2.16 Å [MnO₆ octahedron]", "Sb": "6 O (3 at 1.95 and 3 at 2.07 Å) [SbO₆ octahedron]", "O1": "2 Sb at 2.07 Å (180° apart) and 4 Ba (2 at 2.91 and 2 at 2.98 Å)", "O2": "1 Sb at 1.95 Å, 1 Mn at 2.16 Å (Sb–O–Mn 177°) and 4 Ba (1 at 2.88 and 3 at 2.91 Å)"}, "shortest_distances_of_other_pairs_Å": {"Ba–Sb": 3.49, "Ba–Mn": 3.54}, "lowest_mixture_of_other_formulas": [{"formula": "Ba2MnSbO6", "space_group": "I4/mmm", "share_of_atoms": 0.667, "formation_energy_eV_per_atom": -2.499, "structure_is_from": "OQMD"}, {"formula": "Ba2Sb2O5", "space_group": "Pnma", "share_of_atoms": 0.15, "formation_energy_eV_per_atom": -2.358, "structure_is_from": "the Materials Project"}, {"formula": "BaSb2O6", "space_group": "P-31m", "share_of_atoms": 0.1, "formation_energy_eV_per_atom": -2.174, "structure_is_from": "the Materials Project"}, {"formula": "Ba4Sb2O9", "space_group": "P6_3/m", "share_of_atoms": 0.083, "formation_energy_eV_per_atom": -2.574, "structure_is_by_analogy": true}], "energy_above_that_mixture_meV_per_atom": -29}, "notes_on_the_results": {"notes": ["Through its 12 O, Ba1 shares faces with 6 Ba, 2 Mn and 6 Sb, and corners with 12 Ba. Through its 12 O, Ba2 shares faces with 6 Ba, 3 Mn and 5 Sb, and corners with 12 Ba. Through its 6 O, Mn shares faces with 8 Ba, and corners with 6 Sb. Through its 6 O, Sb shares faces with 8 Ba, and corners with 3 Mn and 3 Sb (Sb–O–Sb 180°).", "Another structure of this formula, one from the Materials Project in space group C2/c, is level with the crystal, and its volume is about 6% larger.", "Occupations of the d shells' natural orbitals, out of 1 for each spin, with U = 1.7 eV on Mn: Mn, majority 1.00 × 3, 0.97 × 2 and minority 0.09 × 2, 0.04 × 3.", "The electrons with a U may settle in several states, and this is the lowest that a search found in this cell.", "Spin–orbit coupling changes the gap by at most a third, and on average narrows the direct gaps by under a third of the least one, so the bands are taken not to be inverted by it."]}, "run_times": {"relaxation_and_ground_state": ["The learned potential PET-OMat, first guess at the structure, which DFT may not use (15 atoms): 11 s on 4 vCPUs (AMD EPYC).", "r²SCAN+U single point, 5 runs (spin-polarised): from 14 s (15 atoms, 4×4×4 k-mesh) to 22 s (30 atoms, 16 k-points, light settings) on 4 vCPUs (AMD EPYC), summing to 90 s.", "r²SCAN+U single point, 6 runs (spin-polarised): from 11 s (30 atoms, 72 k-points, light settings) to 56 s (30 atoms, 288 k-points) on 16 vCPUs (AMD EPYC), summing to 2.4 min.", "r²SCAN+U search for the lowest filling of the orbitals, 2 runs (spin-polarised, light settings): 10 s (15 atoms, 18 k-points) and 20 s (30 atoms, 9 k-points) on 4 vCPUs (AMD EPYC).", "r²SCAN+U relaxation, 2 runs (spin-polarised): 22 s (15 atoms, 243 k-points, 7 steps) and 50 s (30 atoms, 108 k-points, 5 steps) on 16 vCPUs (AMD EPYC).", "r²SCAN+U single point with band energies, 3 runs (30 atoms, spin-polarised): from 25 s (72 k-points, bands at 11 k-points) to 2.4 min (288 k-points, bands at 180 k-points) on 16 vCPUs (AMD EPYC), summing to 3.8 min.", "r²SCAN+U+SOC single point with band energies, 2 runs (30 atoms, 72 k-points): 71 s (bands at 11 k-points) and 98 s (with a search for the band edges over many further k-points) on 16 vCPUs (AMD EPYC).", "Together these used 2.8 vCPU-hours."]}}